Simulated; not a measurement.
{"formula": "CoCrO4", "space_group": "I4_1md", "property": "plasma frequency and Fermi velocity", "method": {"name": "r²SCAN+U (U = 2.3 eV on Co and 1 eV on Cr)", "program": "The DFT code and BoltzTraP2 26.3.1", "known_error": "In our tests on 28 metals, its plasma frequencies missed the measured ones by 13% in the median and were mostly too high, most of all in the magnets Fe and FeSn, at 1.7 and 2.6 times the measured."}, "notes": ["BoltzTraP2 interpolated the bands from 180 irreducible k-points. The sums over the Fermi surface are at 300 K, without spin–orbit coupling. The plasma frequency is Drude's, unscreened. All electrons are taken to have one mean free path λ, which isn't calculated. Correlations that make electrons heavier are left out.", "These figures depend on the U, and this method can leave a real Mott insulator metallic.", "These are the figures of the magnetic order that is given, and can change much with that order.", "The remaining notes are on the crystal's structure and ground state.", "r²SCAN+U can choose the wrong magnetic order, or give one to a crystal that really has none."], "caution": "The crystal's structure or ground state is in some doubt; see the notes after the results.", "values": {"plasma_frequency_eV": 1.58, "rms_fermi_velocity_1e5_m_per_s": 2.01, "resistivity_times_mean_free_path_1e-16_ohm_m2": 41.2, "lowest_plasma_frequency_eV": 1.55, "highest_plasma_frequency_eV": 1.65, "resistivity_times_mean_free_path_along_best_axis_1e-16_ohm_m2": 36.2, "resistivity_times_mean_free_path_along_worst_axis_1e-16_ohm_m2": 44.2, "spin_polarisation_of_current_percent": 100}, "structure": {"cell": {"a": 6.144, "c": 5.728}, "sites": [["Co", "4a", 0, 0, 0], ["Cr", "4a", 0, 0, 0.5008], ["O", "8b", 0, 0.3031, -0.0007], ["O", "8b", 0, 0.3043, 0.498]], "relaxed_in": "r²SCAN+U (U = 2.3 eV on Co and 1 eV on Cr)", "starting_structure": "a calculated one from the Alexandria database"}, "ground_state": {"method": "r²SCAN+U", "program": "dft", "energy_above_hull_meV_per_atom": 109, "magnetic_order": "ferromagnetic"}, "notes_on_the_results": {"notes": ["The plasma frequency is 1.55 eV in the ab plane and 1.65 along c, with a root mean square of 1.58.", "The resistivity times λ is 44.2 × 10⁻¹⁶ Ω m² in the ab plane and 36.2 along c, with a harmonic mean of 41.2.", "The mean plasma frequency is 1.58 eV for the majority spin and 0.00 eV for the minority spin, which add in squares. In these sums the two spins have 0.21 and 0.00 states per eV and atom. With one relaxation time, the current's spin polarisation is 100%, in favour of the majority spin.", "The remaining notes are on the crystal's structure and ground state.", "The crystal lies 109 meV per atom above another structure of this formula, a measured one (COD 1008104) in space group Cmcm.", "The crystal comes out as a metal with its U, which suits insulators: a U favours moments, and an order of charges or orbitals that would open a gap can be missed."]}, "run_times": {"this_property": ["r²SCAN+U single point with band energies, 3 runs (12 atoms, 768 k-points, spin-polarised): from 9 s (bands at 75 k-points) to 44 s (bands at 180 k-points) on 16 vCPUs, summing to 71 s.", "BoltzTraP2, band interpolation and Boltzmann transport, 2 runs (12 atoms): 4 s (6 bands, 75 irreducible k-points) and 4 s (5 bands, 180 irreducible k-points) on 4 vCPUs (AMD EPYC).", "Together these used 19 vCPU-minutes."]}}